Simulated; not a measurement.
{"formula": "BP", "space_group": "F-43m", "property": "the optical frequencies, with the atoms that move in each", "method": {"name": "lattice dynamics at Γ, starting from the crystal as relaxed in vdW-DF3-opt2", "program": "VASP 6.6.1", "run_in": "vdW-DF3-opt2", "as_run": ["VASP calculated the vibrations at Γ from displacements in vdW-DF3-opt2, for the relaxed crystal."], "in_general": "The harmonic frequencies at the zone centre of the primitive cell are calculated in the ground state's own method and magnetic order, for a metal or an insulator. They leave out the longitudinal shift, anharmonicity and the rest of the zone, so they can't show that a crystal is stable. Against 15 or more crystals' measurements, r²SCAN's and HSE06's highest frequency was typically 2 or 3% off, more if soft. Our DFT code gives the force constants, or VASP the forces on displaced atoms, from which our own scripts take them. The scripts impose the crystal's symmetry and the acoustic sum rule, and find the modes."}, "notes": ["VASP calculated the vibrations at Γ from displacements in vdW-DF3-opt2, for the relaxed crystal."], "structure": {"cell": {"a": 4.537}, "sites": [["B", "4a", 0, 0, 0], ["P", "4c", 0.25, 0.25, 0.25]], "relaxed_in": "vdW-DF3-opt2", "starting_structure": "a measured one from the Crystallography Open Database"}, "values": {"lowest_optical_vibration_at_Γ_in_cm⁻¹": 803, "highest_vibration_at_Γ_without_the_longitudinal_shift_in_cm⁻¹": 803}, "notes_on_the_results": {"notes": ["Optical vibrations at Γ in cm⁻¹: 803 (×3). Its kinetic energy is 74% B and 26% P. In a polar crystal these are the transverse frequencies.", "Each element's frequency in cm⁻¹, if one of its atoms moved in every primitive cell, all in step, with the other atoms held, as a root mean square over sites and directions: B 691 and P 408. That leaves out the forces between an atom and its own copies, the nearest 3.2 Å away, so an atom that moved alone could be far faster. The root mean square of all the frequencies at Γ, with the three acoustic ones as zero, is 568 cm⁻¹."]}, "run_times": {"this_calculation": ["VASP, vdW-DF3-opt2 forces in one displaced cell for Γ phonons, 2 runs (2 atoms, 7×7×7 k-mesh): 10 to 17 s each on 16 vCPUs."]}}